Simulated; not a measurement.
{"formula": "MgZrIr4Zn2", "space_group": "P4/mmm", "property": "Bader charges", "method": {"name": "r²SCAN, with Bader's analysis of the density", "program": "our DFT code", "known_error": "In our tests on over 100 crystals, our DFT code's and VASP's mean charges of an element differed by 0.01 e in the median, and by about 0.3 e at most, in perchlorates, where our DFT code's match a calculation with all the electrons."}, "notes": ["A Bader charge is not an oxidation state: in a salt it's usually smaller, and in an alloy it also counts how the atoms share the space.", "Our own script averages the atoms' charges, and gives any maximum of the density on a bond between two like atoms of a non-metal or metalloid to those atoms.", "Electrons between the atoms, as in an electride, count as an atom's unless the density has a maximum there.", "The values leave out spin–orbit coupling."], "values": {"mean_charges_e": {"Mg": 1.62, "Zr": 1.8, "Ir": -1.12, "Zn": 0.52}, "mean_basin_volumes_Å3": {"Mg": 4.7, "Zr": 11.2, "Ir": 20.5, "Zn": 10.5}}, "structure": {"cell": {"a": 4.377, "c": 6.197}, "sites": [["Mg", "1a", 0, 0, 0], ["Zr", "1d", 0.5, 0.5, 0.5], ["Ir", "4i", 0, 0.5, 0.2411], ["Zn", "1b", 0, 0, 0.5], ["Zn", "1c", 0.5, 0.5, 0]], "relaxed_in": "r²SCAN", "starting_structure": "a calculated one from the Open Quantum Materials Database"}, "ground_state": {"method": "r²SCAN", "program": "our DFT code", "energy_above_hull_meV_per_atom": 65, "magnetic_order": "none"}, "run_times": {"this_property": ["Our DFT code, r²SCAN single point with Bader charges (8 atoms, 720 k-points): 32 s on 4 vCPUs (Intel Xeon)."]}}